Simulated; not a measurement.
{"formula": "Li2HgRhF8", "space_group": "Cmmm", "property": "relaxed structure and formation energy", "method": {"name": "r²SCAN", "program": "dft", "known_error": "On oxides and halides in our tests, it missed measured formation enthalpies by 0.07 eV per atom and volumes by 1% on average. Its competing phases and elements may have used any of our builds. Put on one zero, their energies agreed within 0.13 meV per atom in nine of ten, but about one magnetic run in fifty ended in another state."}, "notes": ["A learned potential took the relaxation's first steps, and DFT finished it. No distortion of lower symmetry was looked for, except any that an order of spins or orbitals brings, so the crystal may be unstable against one.", "The values with spin–orbit coupling rest on a further run, with no atom moved and the spins started along c. All the others leave it out.", "The hull is built from a list of measured and predicted phases of these elements, in the same method. Most of those were relaxed by a learned potential and then loosely by DFT, which in a few left the potential's cell as it was.", "In our tests the cohesive energies of 22 transition metals missed by 0.4 eV per atom on average, and a compound carries its elements' errors in proportion.", "A label such as F1 counts that element's sites, in the structure's order.", "The formation energy is relative to bcc Li, solid Hg, fcc Rh and F₂ molecules.", "Our list of phases has no other structure of this formula, so none was compared.", "Its gap is called direct or indirect in the zone of the magnetic cell, which is twice as large as the crystal's primitive cell and folds its bands.", "The magnetic orders were compared without spin–orbit coupling, which is strong on Rh, and can change which is lowest.", "r²SCAN can choose the wrong magnetic order, or give one to a crystal that really has none."], "caution": "Some of these results are doubtful; see the notes after them.", "values": {"formation_energy_eV_per_atom": -2.181, "energy_above_hull_meV_per_atom": 42, "cohesive_energy_eV_per_atom": 3.52, "band_gap_eV": 0.49, "gap_is_direct": true, "least_direct_gap_eV": 0.49, "density_g_per_cm3": 5.25, "volume_Å3_per_atom": 12.37, "magnetic_order": "antiferromagnetic", "kind_of_order_is_decided_in_this_method": false, "net_moment_μB_per_formula_unit": 0.0, "formation_energy_with_spin_orbit_eV_per_atom": -2.179, "band_gap_with_spin_orbit_eV": 0.45, "dimensions_of_bonding": 3, "is_polar": false, "nearest_neighbours_Å": {"Rh–F": 1.89, "Li–F": 1.95, "Hg–F": 2.08}, "neighbours": {"Li": "6 F (2 at 1.95, 2 at 2.05 and 2 at 2.30 Å) [LiF₆ octahedron, uneven bonds, angles 73 to 105°]", "Hg": "6 F (2 at 2.08 and 4 at 2.46 Å, the nearest two 180° apart)", "Rh": "6 F (2 at 1.89 and 4 at 1.93 Å) [RhF₆ octahedron]", "F1": "2 Li at 2.05 Å and 1 Hg at 2.08 Å", "F2": "1 Rh at 1.89 Å and 2 Li at 2.30 Å", "F3": "1 Rh at 1.93 Å, 1 Li at 1.95 Å and 1 Hg at 2.46 Å"}, "shortest_distances_of_other_pairs_Å": {"Li–Li": 3.29, "Hg–Rh": 3.46, "Li–Hg": 3.64, "Li–Rh": 3.72}, "lowest_mixture_of_other_formulas": [{"formula": "Li2RhF6", "space_group": "P4_2/mnm", "share_of_atoms": 0.75, "formation_energy_eV_per_atom": -2.425, "structure_is_from": "the Materials Project"}, {"formula": "HgF2", "space_group": "Fm-3m", "share_of_atoms": 0.25, "formation_energy_eV_per_atom": -1.614, "structure_is_from": "the Materials Project"}], "energy_above_that_mixture_meV_per_atom": 42}, "structure": {"cell": {"a": 6.495, "b": 6.609, "c": 6.918}, "sites": [["Li", "4k", 0, 0, 0.2376], ["Hg", "2b", 0.5, 0, 0], ["Rh", "2c", 0.5, 0, 0.5], ["F", "4i", 0, 0.1852, 0], ["F", "4j", 0, 0.2144, 0.5], ["F", "8o", 0.2939, 0, 0.2982]], "relaxed_in": "r²SCAN", "before_relaxation": {"source": "a calculated one from the Alexandria database", "space_group": "Cmmm", "cell": {"a": 6.689, "b": 6.719, "c": 7.006}, "sites": [["Li", "4k", 0, 0, 0.2407], ["Hg", "2b", 0.5, 0, 0], ["Rh", "2c", 0.5, 0, 0.5], ["F", "4i", 0, 0.1847, 0], ["F", "4j", 0, 0.213, 0.5], ["F", "8o", 0.2963, 0, 0.2977]]}}, "notes_on_the_results": {"notes": ["The lowest orders that were compared lie within 1 meV per magnetic atom of each other, so in this method the crystal would order only below about 10 K, if at all, unless other pairs of spins couple more strongly.", "Through its 6 F, Li shares edges with 2 Li, and corners with 4 Hg and 4 Rh. Through its 6 F, Hg shares edges with 2 Rh, and corners with 8 Li. Through its 6 F, Rh shares edges with 2 Hg, and corners with 8 Li.", "The magnetic order is undecided, since the lowest states are too close to rank with confidence.", "The gap depends on the order: in r²SCAN and on the same k-points, another state, with a net moment of 1.0 μB per formula unit, has a gap that is 0.15 eV narrower.", "Without a U, the gap in r²SCAN of a compound with moments on an open d shell can be several times too narrow."]}, "run_times": {"relaxation_and_ground_state": ["The learned potential PET-MAD, first guess at the structure, which DFT may not use (12 atoms): 11 s on 4 vCPUs (Intel Xeon).", "r²SCAN single point, 8 runs (12 atoms): from 9 s (144 k-points, light settings) to 26 s (256 k-points, spin-polarised) on 4 vCPUs (Intel Xeon), summing to 2.1 min.", "r²SCAN single point, 6 runs (24 atoms, spin-polarised): from 6 s (75 k-points, light settings) to 14 s (128 k-points) on 16 vCPUs, summing to 58 s.", "r²SCAN relaxation (12 atoms, 144 k-points, spin-polarised, 7 steps): 16 s on 16 vCPUs (Intel Xeon).", "r²SCAN single point with band energies, 3 runs (24 atoms, spin-polarised): from 10 s (48 k-points, bands at 10 k-points) to 27 s (128 k-points, bands at 33 k-points) on 16 vCPUs, summing to 58 s.", "r²SCAN+SOC single point with band energies (24 atoms, 48 k-points, bands at 10 k-points): 27 s on 16 vCPUs (Intel Xeon).", "Together these used 52 vCPU-minutes."]}}